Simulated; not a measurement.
{"formula": "La2Mg3Ag", "space_group": "Pmm2", "property": "electric field gradients and quadrupole couplings", "method": {"name": "r²SCAN", "program": "dft", "known_error": "In our tests on 74 crystals, 83 quadrupole couplings of various elements lay typically 10% from the measured ones, and within 25% four times in five, though small ones can be far off."}, "notes": ["The gradients are for atoms at rest. Vzz is the tensor's principal value of largest size. A coupling is the size of eQVzz/h, for the isotope's tabulated quadrupole moment Q (Stone, IAEA, INDC(NDS)-0833, 2021). A site's number counts its element's sites in the structure's order."], "caution": "Some of these results are doubtful; see the notes after them.", "values": {"sites": {"La1": {"Vzz_1e21_V_per_m2": 16.9, "asymmetry": 0.11, "Vzz_axis": "along a (towards a neighbouring La)", "isotope": "139La", "quadrupole_coupling_size_MHz": 84.2, "highest_NQR_line_MHz": 18.0}, "La2": {"Vzz_1e21_V_per_m2": 17.2, "asymmetry": 0.11, "Vzz_axis": "along a (towards a neighbouring La)", "isotope": "139La", "quadrupole_coupling_size_MHz": 85.5, "highest_NQR_line_MHz": 18.3}, "Mg1": {"Vzz_1e21_V_per_m2": 0.93, "asymmetry": 0.25, "isotope": "25Mg", "quadrupole_coupling_size_MHz": 4.47, "highest_NQR_line_MHz": 1.32}, "Mg2": {"Vzz_1e21_V_per_m2": 1.18, "asymmetry": 0.13, "isotope": "25Mg", "quadrupole_coupling_size_MHz": 5.69, "highest_NQR_line_MHz": 1.7}, "Mg3": {"Vzz_1e21_V_per_m2": 1.29, "asymmetry": 0.23, "isotope": "25Mg", "quadrupole_coupling_size_MHz": 6.2, "highest_NQR_line_MHz": 1.84}, "Ag": {"Vzz_1e21_V_per_m2": 9.57, "asymmetry": 0.05}}}, "structure": {"cell": {"a": 3.423, "b": 5.234, "c": 9.06}, "sites": [["La", "1a", 0, 0, 0], ["La", "1b", 0, 0.5, 0.4728], ["Mg", "1c", 0.5, 0, 0.3196], ["Mg", "1c", 0.5, 0, 0.656], ["Mg", "1d", 0.5, 0.5, 0.8238], ["Ag", "1d", 0.5, 0.5, 0.1511]], "relaxed_in": "r²SCAN", "starting_structure": "a calculated one from the Alexandria database"}, "ground_state": {"method": "r²SCAN", "program": "dft", "energy_above_hull_meV_per_atom": 64, "magnetic_order": "none"}, "notes_on_the_results": {"notes": ["At Mg1, Mg2, Mg3 and Ag, a coarser mesh of k-points may change the gradient by up to a quarter, or by 0.04 × 10²¹ V/m² where it is small."]}, "run_times": {"this_property": ["r²SCAN single point with electric field gradients (6 atoms, 2,520 k-points): 21 s on 16 vCPUs (AMD EPYC).", "r²SCAN single point with electric field gradients (6 atoms, 1,170 k-points): 39 s on 4 vCPUs (AMD EPYC).", "Together these used 8.2 vCPU-minutes."]}}